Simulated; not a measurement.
{"formula": "Hg4CdS5", "space_group": "P3m1", "property": "lattice thermal conductivity", "of": {"temperature_K": 600}, "method": {"name": "the phonons' Boltzmann equation with three-phonon, four-phonon and isotope scattering but none by electrons, and wave-like tunnelling between branches, on forces from r²SCAN+rVV10", "program": "The DFT code, phono3py 4.13 and FourPhonon 1.3, with our own scripts for the force constants", "known_error": "In our tests near 300 K, some in PBEsol, crystals that were too anharmonic for this method or had imaginary modes came out at 0.3 to 4 times the measured value."}, "notes": ["Hg and Cd are ordered here on sites with like surroundings, over which a real sample may mix them at random. The conductivity is the ordered model's. Scattering by disorder is left out, so the disordered alloy's may be several times lower, above all where it mixes unlike masses.", "An element's sites are numbered in the order in which the structure lists them.", "The supercells' electrons are smeared by 0.2 eV, which weakens any anomaly that comes from the Fermi surface.", "Wavevectors q are in the reciprocal axes of the conventional cell.", "The values leave out spin–orbit coupling."], "caution": "Some of these results are doubtful; see the notes after them.", "structure": {"cell": {"a": 4.165, "c": 33.946}, "sites": [["Hg", "1a", 0, 0, 0], ["Hg", "1a", 0, 0, 0.1988], ["Hg", "1a", 0, 0, 0.3979], ["Hg", "1a", 0, 0, 0.5987], ["Hg", "1a", 0, 0, 0.7994], ["Hg", "1b", "1/3", "2/3", 0.4984], ["Hg", "1b", "1/3", "2/3", 0.6991], ["Hg", "1b", "1/3", "2/3", 0.8998], ["Cd", "1b", "1/3", "2/3", 0.1], ["Cd", "1b", "1/3", "2/3", 0.2989], ["S", "1a", 0, 0, 0.1235], ["S", "1a", 0, 0, 0.3225], ["S", "1a", 0, 0, 0.5233], ["S", "1a", 0, 0, 0.724], ["S", "1a", 0, 0, 0.9247], ["S", "1b", "1/3", "2/3", 0.025], ["S", "1b", "1/3", "2/3", 0.224], ["S", "1b", "1/3", "2/3", 0.423], ["S", "1b", "1/3", "2/3", 0.6237], ["S", "1b", "1/3", "2/3", 0.8244]], "relaxed_in": "r²SCAN+rVV10", "starting_structure": "a calculated one from the Alexandria database"}, "values": {"conductivity_W_per_m_K": null}, "ground_state": {"method": "r²SCAN+rVV10", "program": "dft", "energy_above_hull_meV_per_atom": 36, "magnetic_order": "none"}, "notes_on_the_results": {"notes": ["The conductivity isn't settled, since in displacements as large as thermal motion's at 600 K the cubic forces are 38.9% of the harmonic ones, and we trust force constants of the lattice at rest only up to 30%. The fitted force constants give no imaginary phonon.", "Its phonons' widths are on average 28.5% of their frequencies, counting none as over 100%, where we trust this perturbation theory only up to 8%. Without four-phonon scattering, whose calculated rates are unsure once they are so high, the mean width would be 9.1%. The solution itself came to 0.44 W/(m K), as a mean over directions. That and the figures below may be far off, and count as no values. In our tests, crystals that were too anharmonic mostly came out at 0.4 to 0.9 times their measured conductivities, but CuI at 4 times. The force constants were fitted to the forces in 70 randomly displaced supercells, without the long-range forces of Born charges, which need a gap.", "By direction, the solution came to 0.45 W/(m K) in the plane of a and b, and 0.43 along c.", "In r²SCAN+rVV10 the crystal has no gap, or one of under 0.1 eV. Heat that electrons carry, which is most of a good metal's, is left out, and so is their scattering of phonons. In our test, InAs, InSb and black phosphorus, whose calculated gaps are under 0.1 eV, came within 13% of their measured conductivities. Cu, TiC and θ-TaN came within 15% of the lattice's part in published calculations that have that scattering, but W was 4 times as high. Al was about 2 to 3.5 times as high as published even without it. TiN, HfN, TaC and NbC, which were checked for their high values, were 4 to 9 times as high as published lattice parts.", "The heat capacity is 1.60 MJ/(m³ K). In displacements as large as classical thermal motion's, the cubic forces are 39% of the harmonic ones. The strongest bonds set that figure, which says little of a loosely held atom. Over all the modes, most of which carry little heat, the phonons' widths are on average 28.5% of their frequencies, and would be 9.1% without four-phonon scattering. Four-phonon collisions make 52% of the scattering of those that carry the heat.", "Half of the heat is carried by phonons below 41 cm⁻¹, and nine tenths below 123, in a spectrum that reaches 295 and whose widest gap runs from 131 to 179. Half is carried by free paths of over 2.8 nm, in modes that hold 1.7% of the heat capacity. Half is carried by phonons that are faster than 1.2 km/s, and half by those that live longer than 1.9 ps. These medians follow whichever modes still carry the heat, so more scattering can raise them.", "By frequency, in steps of 25 cm⁻¹ from zero, the shares of the heat are 38, 16, 20, 10, 5, 1, 0, 0, 2 and 3%, with 3% above 250. By branch, counted from the lowest at each wavevector, the first 6 carry 10, 10, 3, 3, 9 and 1%, and the other 54 together 64%.", "These are the 8 modes with the largest shares of the heat on this mesh of 363 wavevectors, each with its number of equivalent wavevectors, its frequency, speed and lifetime, and their joint share: branch 5 at q = (0, 0, 1/3), ×2, 12 cm⁻¹, 3.5 km/s, 51 ps, 8.2%; branch 1 at q = (1/11, 0, 0), ×6, 10 cm⁻¹, 1.2 km/s, 20 ps, 4.0%; branch 2 at q = (1/11, 0, 1/3), ×6, 12 cm⁻¹, 1.3 km/s, 14 ps, 2.9%; branch 17 at q = (1/11, 0, 1/3), ×6, 29 cm⁻¹, 2.6 km/s, 2.8 ps, 2.3%; branch 2 at q = (0, 1/11, 1/3), ×6, 11 cm⁻¹, 1.3 km/s, 11 ps, 2.2%; branch 1 at q = (0, 0, 1/3), ×2, 4 cm⁻¹, 1.2 km/s, 96 ps, 1.9%; branch 2 at q = (0, 0, 1/3), ×2, 4 cm⁻¹, 1.2 km/s, 96 ps, 1.9%; branch 17 at q = (1/11, 0, 0), ×6, 27 cm⁻¹, 2.5 km/s, 2.1 ps, 1.8%. The modes nearest Γ also stand for the longer waves that the mesh misses, so their shares, and those of the lowest frequencies, depend on the mesh. The four-phonon rates are sampled at random, so the lifetime and share of a mode that is scattered mostly that way can be far off.", "It would be 136% higher without four-phonon scattering, the same with one isotope of each element, and the same by relaxation times, which treat every collision as resisting the flow. The rise without four-phonon scattering is more than those collisions' share suggests, partly since it rests on modes with little other scattering, which are sampled coarsely. Tunnelling between modes gives 47% of it, or 0.21 W/(m K), which is left out of the shares of the heat above. In grains of 100 nm, whose walls scatter every phonon, it is 0.42 W/(m K), or 95% as much. Of the heat in those grains, tunnelling aside, half is carried below 50 cm⁻¹ and nine tenths below 127, and the lowest three branches carry 21%. With the bulk crystal's tunnelling, the conductivity within such a grain is 0.43 W/(m K) along a, 0.43 along b and 0.38 along c. Tunnelling isn't calculated again for the mean values without four-phonon scattering, with one isotope of each element and in grains, but is held at 0.21 W/(m K).", "By the fitted force constants, the lowest optical mode at Γ is 11 cm⁻¹, moving the atoms mostly perpendicular to c, with 82% of its kinetic energy on Hg (18% on Hg8 and 17% on Hg3) and 13% on S; and the lowest mode of the waves that double the cell, at A, is 6 cm⁻¹, moving the atoms mostly perpendicular to c, with 84% of its kinetic energy on Hg (18% on Hg7 and 17% on Hg5) and 14% on S. Under 40 cm⁻¹ the fit can be off by tens of cm⁻¹, and can hide a weak instability.", "At 600 K its phonons are strongly damped. Heat then also shifts their frequencies, which is left out, and can change the value by a third or more. This cell is nearly made up of copies of a smaller one, whose branches it folds together, so tunnelling's share isn't settled. In our test, on structures that a learned potential relaxed and with its forces, practically pure MgO, Si and AlN in cells of 16 to 64 atoms got 11 to 25% less conductivity than in their own cells, and up to 22% of it counted as tunnelling, against under 1%.", "Its harmonic spectrum, by frozen waves, leaves it unsettled whether any mode is imaginary.", "The remaining notes are on the crystal's structure and ground state.", "In r²SCAN+rVV10, a gap as narrow as this crystal's is often half the real one, or less."]}, "run_times": {"this_property": ["Drawing of randomly displaced supercells: 2 s on 4 vCPUs (AMD EPYC).", "r²SCAN+rVV10 single point, 74 runs: from 36 s (60 atoms, 16 k-points) to 2.2 min (100 atoms, 12 k-points) on 16 vCPUs, summing to 95 min.", "phono3py and FourPhonon, phonon Boltzmann transport with three-phonon scattering and randomly sampled four-phonon processes, after a fit of force constants to given forces (20 atoms, 363 three-phonon q-points): 5.9 min on 16 vCPUs (Intel Xeon).", "Together these used 27 vCPU-hours."]}}